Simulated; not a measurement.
{"series": "Knocking atoms off bare Al(110), then modified (added Cl: 2 in the cell, or 2.2 per nm²), along the normal", "what_changes": "the kicked atoms", "about": "These values are gathered from the members' own records, and the series may have further members that aren't given here. A pair of members is compared in the methods that have both. The methods disagree on it if two put it in opposite orders, each by more than any stated margin, and it's otherwise too close to tell if one is within that margin. Signs are counted likewise. A percentage is null where the mean size is within the margin. Agreement between methods doesn't show that they're right.", "quantities": [{"quantity": "the least kick that takes it off, in eV", "methods_and_checks": ["Molecular dynamics in r²SCAN in VASP, on few k-points, with each threshold found to within 3%. Where surfaces are compared, each has one site, chosen for its few bonds to the host, and beside a foreign atom if any is. It needn't be the easiest site. A group's atoms all get the same velocity, and the threshold for a recoil of just one of them could be quite different. A sample was searched again in other functionals. Three thresholds in r²SCAN were checked against electron-beam damage. A threshold's largest part is the energy to free an atom, which was checked by 24 elements' cohesive energies, without zero-point or spin–orbit terms. In r²SCAN those are a mean of 0.36 eV (6%) off, and the differences between elements 0.51 eV (25%), of which 94% have the right sign. The three thresholds meet the marks that were set beforehand, but those differences miss theirs, of 20%, so a comparison between elemental solids is rough."], "members": [{"member": "AlCl from atom 59, with 7 bonds to Al", "r²SCAN": 2.65}, {"member": "Cl from atom 64, with 1 bond to Al", "r²SCAN": 5.01}]}, {"quantity": "the frozen removal energy, in eV", "methods_and_checks": ["In VASP, on few k-points. The energy to take the kicked atoms far away with every atom frozen, theirs and the slab's, as single points on the r²SCAN structure. The slab and the free atoms are each neutral, and each the lowest that a few starting spins led to. The other methods start from r²SCAN's electronic states, and only rVV10 has long-range dispersion. Nothing relaxes, so it's more than a desorption energy. It can't be measured."], "members": [{"member": "AlCl from atom 59, with 7 bonds to Al", "r²SCAN": 2.39, "r²SCAN+rVV10": 2.63, "PBEsol": 2.47, "RPBE": 1.78}, {"member": "Cl from atom 64, with 1 bond to Al", "r²SCAN": 3.79, "r²SCAN+rVV10": 3.88, "PBEsol": 3.94, "RPBE": 3.5}], "agreement": {"margin": 0.1, "all methods": {"on_each_member's_sign": {"agree": 2, "disagree": 0}, "on_each_pair's_order": {"agree": 1, "disagree": 0}}, "r²SCAN+rVV10 against r²SCAN": {"on_each_member's_sign": {"agree": 2, "disagree": 0}, "on_each_pair's_order": {"agree": 1, "disagree": 0}, "mean_difference": 0.165, "mean_absolute_difference_as_percent_of_the_mean_size": 5.3, "mean_absolute_difference_in_changes_between_members_as_percent_of_their_mean_size": 10.7}, "PBEsol against r²SCAN": {"on_each_member's_sign": {"agree": 2, "disagree": 0}, "on_each_pair's_order": {"agree": 1, "disagree": 0}, "mean_difference": 0.115, "mean_absolute_difference_as_percent_of_the_mean_size": 3.7, "mean_absolute_difference_in_changes_between_members_as_percent_of_their_mean_size": 5.0}, "RPBE against r²SCAN": {"on_each_member's_sign": {"agree": 2, "disagree": 0}, "on_each_pair's_order": {"agree": 1, "disagree": 0}, "mean_difference": -0.45, "mean_absolute_difference_as_percent_of_the_mean_size": 14.6, "mean_absolute_difference_in_changes_between_members_as_percent_of_their_mean_size": 22.9}}}]}